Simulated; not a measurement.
{"formula": "Ba4SrO5", "space_group": "I4/m", "property": "point defect", "of": {"defect": "N on O's site", "site": ["O", "2b", 0, 0, 0.5]}, "method": {"name": "HSE06 supercell at one k-point, with the atoms held where r²SCAN left them after a search in PBEsol, and corrected for its size", "program": "VASP 6.6.1, with our DFT code for the band gap and the permittivities, and pydefect 0.10.1 for the correction", "known_error": "Only two deep acceptors' levels were checked, which were 0.06 and 0.13 eV deeper than measured."}, "notes": ["Each charge's spin was chosen in PBEsol, at a k-point that splits degenerate levels, so a higher one may be the true one. Only the nearest neighbours are listed, so longer bonds may be left out.", "The remaining notes are on the crystal's structure and ground state.", "The gap in r²SCAN is typically 20 to 30% too narrow, by our tests."], "caution": "Some of these results are doubtful; see the notes after them.", "structure": {"cell": {"a": 8.648, "c": 5.472}, "sites": [["Ba", "8h", 0.2024, 0.3985, 0], ["Sr", "2a", 0, 0, 0], ["O", "2b", 0, 0, 0.5], ["O", "8h", 0.0953, 0.7137, 0]], "relaxed_in": "r²SCAN", "starting_structure": "a calculated one from the Alexandria database"}, "values": {"host_band_gap_eV": 3.49, "stable_charges": null, "transition_levels": [{"charges": "+3/0", "above_valence_band_eV": null, "below_conduction_band_eV": null}, {"charges": "0/-1", "above_valence_band_eV": 2.22, "below_conduction_band_eV": 1.27}]}, "ground_state": {"method": "r²SCAN", "program": "our DFT code", "energy_above_hull_meV_per_atom": 15, "magnetic_order": "none"}, "notes_on_the_results": {"notes": ["Charges from +3 to −1 were calculated, in a supercell of 50 atoms whose images lie 10.2 Å apart. There, at one mean-value k-point, away from Γ, VASP relaxed 19 defect structures with PBEsol, and then, with r²SCAN, the best at each charge that the defect held. A relaxation stops, often at its first step in the second functional, once it is predicted to gain under 4 meV more in the first or 8 meV in the second, and that gain is counted. One that runs out of steps may have up to 50 meV left. The size correction (after Kumagai and Oba) uses a static permittivity of 44 to 67 by axis. Of two sites it is on the one that is lowest at a charge of −1, by 0.02 eV in PBEsol. Its other charges were started only there, and on another site its levels may differ.", "VASP then ran HSE06 on five of the defect's structures and on the perfect cell, with the atoms held. Those are the states that were stable in r²SCAN or might become so, and the hybrid hasn't tested any other charge. The valence-band top is the perfect cell's highest level, moved by r²SCAN's step from its k-point to the true top, and the gap of 3.5 eV is HSE06's by our DFT code.", "The study in r²SCAN has these doubts. The closed shell at a charge of +1 came out unstable beside a stable open one, from whose structure it wasn't started. So a lower form or spin of it may have been missed, and its energy and levels aren't settled. The hybrid ran only on its structures, so a level beside a charge of +1 isn't settled here either.", "As the Fermi level rises through the gap, the defect's charge seems to go from +3 to 0, then −1. (+3/0) isn't settled, and came out 1.27 eV above the valence-band top and 2.22 eV below the conduction-band bottom. It takes more than one electron at once (negative U), and there the charge +2 lies 0.15 eV higher and +1 lies 0.72 eV higher. (0/−1) lies 2.22 eV above the valence-band top and 1.27 eV below the conduction-band bottom.", "Counting from the valence-band top, the study from r²SCAN's energies, in the same gap, has (+3/0) at 1.23 eV; (0/−1) at 2.25 eV. Not all of that study's levels are settled.", "At a charge of −1, it has 2 Sr at 2.68 Å and 4 Ba at 2.71 Å, where O had 4 Ba at 2.72 Å and 2 Sr at 2.74 Å. At a charge of 0, with one unpaired electron and 81% of the atoms' spin on one N, it has 4 Ba at 2.69 to 2.81 Å and 2 Sr at 2.79 Å, where O had 4 Ba at 2.72 Å and 2 Sr at 2.74 Å. At a charge of +3, with two unpaired electrons and 91% of the atoms' spin on one N and one O, it has 1 O at 1.27 Å, 1 Sr at 2.51 Å and 3 Ba at 2.90 Å, where O had 4 Ba at 2.72 Å and 2 Sr at 2.74 Å (of which 1 Ba is now 2.94 Å away and 1 Sr is now 3.62 Å away), and lies 0.5 Å off the site, and one O atom has moved 3.1 Å towards the defect's site.", "At a charge of +3, HSE06 leaves a force of 1.2 eV/Å, net of any in the perfect cell, on an atom, so that state might gain up to some tenths of an eV by relaxing.", "HSE06 often makes so wide a gap too narrow, by a few tenths of an eV or, in the widest, by over 2 eV, so levels may lie further from one edge or both than is given, and one just inside the true gap may be missed."]}, "run_times": {"this_property": ["Our DFT code, r²SCAN single point (10 atoms, 45 k-points): 5 s on 4 vCPUs (AMD EPYC).", "Our DFT code, HSE06 single point with band energies (10 atoms, 45 k-points, bands at 2 k-points): 31 s on 16 vCPUs (AMD EPYC).", "Our DFT code, r²SCAN single point with band energies (10 atoms, 6×6×6 k-mesh, bands at 4 k-points): 8 s on 4 vCPUs (AMD EPYC).", "Our DFT code, r²SCAN DFPT Γ-point phonons, permittivity and Born charges with their ground state (10 atoms, 96 k-points, further k-points of its own for the field's response): 28 s on 16 vCPUs (AMD EPYC).", "pydefect, finite-size charge corrections, 24 runs: 2 to 4 s each on 4 vCPUs, summing to 61 s.", "Its runs, timed or not, include those on the perfect crystal, and the semilocal search for the defect's structures."]}}